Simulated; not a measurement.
{"formula": "TaCo3", "space_group": "Pm-3m", "property": "Bader charges", "method": {"name": "r²SCAN, with Bader's analysis of the density", "program": "our DFT code", "known_error": "In our tests on over 100 crystals, our DFT code's and VASP's mean charges of an element differed by 0.01 e in the median, and by about 0.3 e at most, in perchlorates, where our DFT code's match a calculation with all the electrons."}, "notes": ["A Bader charge is not an oxidation state: in a salt it's usually smaller, and in an alloy it also counts how the atoms share the space.", "Our own script averages the atoms' charges, and gives any maximum of the density on a bond between two like atoms of a non-metal or metalloid to those atoms.", "Electrons between the atoms, as in an electride, count as an atom's unless the density has a maximum there.", "The values leave out spin–orbit coupling.", "The remaining notes are on the crystal's structure and ground state.", "A real form can lie above another if it is made at high pressure or temperature. DFT can also misrank two forms, as r²SCAN puts rutile above anatase, and hcp Co above bcc.", "r²SCAN puts the magnetic metals Cr, Fe and Co too low in energy beside many of their compounds, so one that has been made can seem unstable, most of all where that element is among its competing phases.", "r²SCAN can give a metal moments that are too large, or that the real one lacks, and can choose the wrong order."], "caution": "The crystal's structure or ground state is in some doubt; see the notes after the results.", "values": {"mean_charges_e": {"Ta": 1.26, "Co": -0.42}, "mean_basin_volumes_Å3": {"Ta": 12.3, "Co": 11.7}}, "structure": {"cell": {"a": 3.619}, "sites": [["Ta", "1a", 0, 0, 0], ["Co", "3c", 0, 0.5, 0.5]], "relaxed_in": "r²SCAN", "starting_structure": "a measured one from the Crystallography Open Database"}, "ground_state": {"method": "r²SCAN", "program": "our DFT code", "energy_above_hull_meV_per_atom": 28, "magnetic_order": "ferromagnetic"}, "notes_on_the_results": {"notes": ["The remaining notes are on the crystal's structure and ground state.", "Another structure of this formula, a measured one (COD 1538487) in space group R-3m, lies 7 meV per atom below the crystal."]}, "run_times": {"this_property": ["Our DFT code, r²SCAN single point with Bader charges (4 atoms, 5,488 k-points, spin-polarised): 32 s on 4 vCPUs (Intel Xeon)."]}}